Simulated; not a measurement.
{"formula": "HgCdTeS", "space_group": "R3m", "property": "dielectric response", "method": {"name": "r²SCAN perturbation theory for the field, and r²SCAN+rVV10 finite displacements for the vibrations, at 0 K", "program": "dft", "known_error": "In our tests against measurements, in r²SCAN, electronic permittivities were typically 5% off (81 crystals)."}, "notes": ["HSE06, or a U, can also open a gap in a crystal that is really a metal, and an insulator's response then doesn't apply to it."], "caution": "The crystal's structure or ground state is in some doubt; see the notes after the results.", "structure": {"cell": {"a": 4.377, "c": 21.51}, "sites": [["Hg", "3a", 0, 0, 0], ["Cd", "3a", 0, 0, 0.482], ["Te", "3a", 0, 0, 0.6137], ["S", "3a", 0, 0, 0.1185]], "relaxed_in": "r²SCAN+rVV10", "starting_structure": "a calculated one from the Alexandria database"}, "values": {"static_permittivity": null, "electronic_permittivity": null, "ionic_permittivity": null, "refractive_index": null, "principal_refractive_indices": null, "birefringence": null, "reflectance_below_the_gap": null, "electronic_polarisability_Å3_per_formula_unit": null, "static_permittivity_tensor": null, "electronic_permittivity_tensor": null, "born_charges_e": null, "infrared_active_frequencies_cm-1": null, "permittivity_that_each_adds": null, "other_optical_frequencies_cm-1": null, "highest_polar_longitudinal_frequency_cm-1": null}, "ground_state": {"method": "r²SCAN+rVV10", "program": "dft", "energy_above_hull_meV_per_atom": 85, "magnetic_order": "none"}, "notes_on_the_results": {"notes": ["No permittivity is given. In r²SCAN+rVV10 the crystal has no gap, so it screens a steady field completely.", "The crystal has no gap in r²SCAN+rVV10, and a separate run found one of 0.31 eV in HSE06. Band gap in HSE06, with spin–orbit coupling: none, or under 0.05 eV, against 0.31 eV without it.", "The remaining notes are on the crystal's structure and ground state.", "The ground state's bands, in r²SCAN+rVV10, touch or overlap only slightly, and that functional can close a real gap."]}}